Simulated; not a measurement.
{"series": "A molecule parts over two of the surface's atoms (the proton's relay: none; the surface: bare amorphous InGaZnO₄; the atoms to which its halves are drawn: In and O)", "what_changes": "the etchant", "about": "These values are gathered from the members' own records, and the series may have further members that aren't given here. A pair of members is compared in the methods that have both. The methods disagree on it if two put it in opposite orders, each by more than any stated margin, and it's otherwise too close to tell if one is within that margin. Signs are counted likewise. A percentage is null where the mean size is within the margin. Agreement between methods doesn't show that they're right.", "quantities": [{"quantity": "the largest rise on the whole way from the reactants to the products, any desorption included, in eV", "methods_and_checks": ["Plane-wave PAW DFT on slabs in the DFT code, with no zero-point terms. A learned potential proposed the structures, r²SCAN+rVV10 converged them, and any other method is a single point on those. This sort of step hasn't been checked against measurements. Where 17 saddles from the same search were set against experiments, mostly for small molecules on silicon and metals, r²SCAN+rVV10's energy from the gas was off by 0.38 eV on average (70% of their mean size), and too low in 16. RPBE has no dispersion term, so can put a state that dispersion binds, as it does a large adsorbed molecule, far too high. The methods' agreement is therefore also counted without it."], "members": [{"member": "HBr", "note": "No saddle was found. Its own record lists a doubt.", "r²SCAN+rVV10": 0.0}, {"member": "HCl", "note": "No saddle was found. Its own record lists a doubt.", "r²SCAN+rVV10": 0.0}, {"member": "HF", "note": "A path with no barrier was found. The rise from the adsorbed complex is unknown."}]}, {"quantity": "the reaction energy, in eV", "methods_and_checks": ["Plane-wave PAW DFT on slabs in the DFT code, with no zero-point terms. A learned potential proposed the structures, r²SCAN+rVV10 converged them, and any other method is a single point on those. This sort of step hasn't been checked against measurements. Where 17 saddles from the same search were set against experiments, mostly for small molecules on silicon and metals, r²SCAN+rVV10's energy from the gas was off by 0.38 eV on average (70% of their mean size), and too low in 16. RPBE has no dispersion term, so can put a state that dispersion binds, as it does a large adsorbed molecule, far too high. The methods' agreement is therefore also counted without it."], "members": [{"member": "HBr", "note": "Its own record lists a doubt. Its path ends as Br (on 2 Zn) + H (on 1 O).", "r²SCAN+rVV10": -2.82, "HSE06-D3(BJ)": -2.88, "rev-vdW-DF2": -2.47, "RPBE": -1.98, "ωB97M-V": -2.86}, {"member": "HCl", "note": "Its own record lists a doubt. Its path ends as Cl (on 2 Zn) + H (on 1 O).", "r²SCAN+rVV10": -2.61, "HSE06-D3(BJ)": -2.63, "rev-vdW-DF2": -2.28, "RPBE": -1.83, "ωB97M-V": -2.66}, {"member": "HF", "note": "Its own record lists a doubt. Its path ends as F (on 1 In and 1 Zn) + H (on 1 O). It's to the lowest product found, which is at another bond or site than the path. The path's own is -1.71 eV in r²SCAN+rVV10. r²SCAN+rVV10 chose that product, and in RPBE the record's other one is lower. The lowest product found is F (on 1 Ga and 1 In and 1 Zn) + H (on 1 O). ", "r²SCAN+rVV10": -2.01, "HSE06-D3(BJ)": -1.72, "rev-vdW-DF2": -1.58, "RPBE": -0.92, "ωB97M-V": -1.98}], "agreement": {"margin": 0.03, "all methods but RPBE": {"on_each_member's_sign": {"agree": 3, "disagree": 0}, "on_each_pair's_order": {"agree": 3, "disagree": 0}}, "all methods": {"on_each_member's_sign": {"agree": 3, "disagree": 0}, "on_each_pair's_order": {"agree": 3, "disagree": 0}}, "HSE06-D3(BJ) against r²SCAN+rVV10": {"on_each_member's_sign": {"agree": 3, "disagree": 0}, "on_each_pair's_order": {"agree": 3, "disagree": 0}, "mean_difference": 0.07, "mean_absolute_difference_as_percent_of_the_mean_size": 5.0, "mean_absolute_difference_in_changes_between_members_as_percent_of_their_mean_size": 43.2}, "rev-vdW-DF2 against r²SCAN+rVV10": {"on_each_member's_sign": {"agree": 3, "disagree": 0}, "on_each_pair's_order": {"agree": 3, "disagree": 0}, "mean_difference": 0.37, "mean_absolute_difference_as_percent_of_the_mean_size": 14.9, "mean_absolute_difference_in_changes_between_members_as_percent_of_their_mean_size": 12.3}, "ωB97M-V against r²SCAN+rVV10": {"on_each_member's_sign": {"agree": 3, "disagree": 0}, "on_each_pair's_order": {"agree": 3, "disagree": 0}, "mean_difference": -0.02, "mean_absolute_difference_as_percent_of_the_mean_size": 1.6, "mean_absolute_difference_in_changes_between_members_as_percent_of_their_mean_size": 9.9}, "RPBE against r²SCAN+rVV10": {"on_each_member's_sign": {"agree": 3, "disagree": 0}, "on_each_pair's_order": {"agree": 3, "disagree": 0}, "mean_difference": 0.903, "mean_absolute_difference_as_percent_of_the_mean_size": 36.4, "mean_absolute_difference_in_changes_between_members_as_percent_of_their_mean_size": 38.3}}}]}